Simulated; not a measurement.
{"formula": "CsV3O6(SeO3)2", "space_group": "P6_3", "property": "electric field gradients and quadrupole couplings", "method": {"name": "r²SCAN", "program": "dft", "known_error": "In our tests on 74 crystals, 83 quadrupole couplings of various elements lay typically 10% from the measured ones, and within 25% four times in five, though small ones can be far off."}, "notes": ["The gradients are for atoms at rest. Vzz is the tensor's principal value of largest size. A coupling is the size of eQVzz/h, for the isotope's tabulated quadrupole moment Q (Stone, IAEA, INDC(NDS)-0833, 2021). A site's number counts its element's sites in the structure's order.", "The remaining notes are on the crystal's structure and ground state.", "In a chromate or an alkali metal's vanadate, the gap in r²SCAN can be too wide, as four were by 15 to 23% in our tests."], "values": {"sites": {"Cs": {"Vzz_1e21_V_per_m2": -0.122, "asymmetry": 0.0, "isotope": "133Cs", "quadrupole_coupling_size_MHz": 0.01, "highest_NQR_line_MHz": 0.002}, "V": {"Vzz_1e21_V_per_m2": -6.42, "asymmetry": 0.62, "Vzz_axis": "at 38° to its shortest bond (to O)", "isotope": "51V", "quadrupole_coupling_size_MHz": 8.07, "highest_NQR_line_MHz": 1.66}, "Se1": {"Vzz_1e21_V_per_m2": -38.5, "asymmetry": 0.0}, "Se2": {"Vzz_1e21_V_per_m2": -37.9, "asymmetry": 0.0}, "O1": {"Vzz_1e21_V_per_m2": -4.3, "asymmetry": 0.6, "isotope": "17O", "quadrupole_coupling_size_MHz": 2.66, "highest_NQR_line_MHz": 0.753}, "O2": {"Vzz_1e21_V_per_m2": 13.8, "asymmetry": 0.25, "isotope": "17O", "quadrupole_coupling_size_MHz": 8.57, "highest_NQR_line_MHz": 2.54}, "O3": {"Vzz_1e21_V_per_m2": -4.49, "asymmetry": 0.66, "isotope": "17O", "quadrupole_coupling_size_MHz": 2.78, "highest_NQR_line_MHz": 0.778}, "O4": {"Vzz_1e21_V_per_m2": 13.8, "asymmetry": 0.21, "isotope": "17O", "quadrupole_coupling_size_MHz": 8.57, "highest_NQR_line_MHz": 2.55}}}, "structure": {"cell": {"a": 7.124, "c": 11.732}, "sites": [["Cs", "2b", "1/3", "2/3", -0.0063], ["V", "6c", 0.1225, 0.3331, 0.3115], ["Se", "2a", 0, 0, 0.0942], ["Se", "2b", "1/3", "2/3", 0.5323], ["O", "6c", 0.0819, 0.5377, 0.2856], ["O", "6c", 0.1164, 0.8663, 0.1572], ["O", "6c", 0.121, 0.8704, 0.8426], ["O", "6c", 0.1995, 0.7834, 0.471]], "relaxed_in": "r²SCAN", "starting_structure": "a measured one from the Crystallography Open Database"}, "ground_state": {"method": "r²SCAN", "program": "dft", "energy_above_hull_meV_per_atom": 0, "magnetic_order": "none"}, "notes_on_the_results": {"notes": ["By Löwdin's projections, V's d orbitals hold 3.21 electrons, and dxy + dx²−y² − (dxz + dyz)/2 − dz² is −0.20, with z along the axis of Vzz. These counts move charge from anions to cations, so they compare only between sites with like neighbours, and to about 0.03 electron. A positive imbalance makes Vzz more positive, but uneven p orbitals, which aren't counted, often outweigh it."]}, "run_times": {"this_property": ["r²SCAN single point with electric field gradients (36 atoms, 108 k-points): 18 s on 16 vCPUs (AMD EPYC).", "r²SCAN single point (36 atoms, 108 k-points): 31 s on 16 vCPUs (AMD EPYC).", "Together these used 13 vCPU-minutes."]}}